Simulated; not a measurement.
{"film": "amorphous Ga–Zn oxide (Ga:Zn = 1:2)", "defect": "one added H", "method": "Plane-wave PAW DFT in VASP 6.6.1, with the potentials In_d, Ga_d_GW, Zn, O and H, at 450 eV, in a periodic amorphous cell of about 72 metal atoms, made self-consistent at the one k-point (¼, ¼, ¼). Each run begins with a rough one in PBEsol, which in a charged cell gives a BRMIX warning, as it starts from neutral atoms. Every run is a single point at a structure that r²SCAN relaxed in our DFT code, in a cell that a learned potential had quenched. A defect's structure is a minimum from a search about one site. It needn't be the lowest there, nor its charge the stable one. The cell has one defect for about 100 O, and a uniform background cancels any charge. Its O are matched to the perfect film's by the least movement, which also names any vacant site, and a distance from the defect is from the nearest of that site and its H. The O K edge is the absorption of X-rays by one O's 1s electron, in the dipole approximation, as the mean of three polarisations. The cell is made self-consistent, without spin, with a whole 1s electron or half of one taken from that O and from the cell, in the meta-GGA r²SCAN or LAK. With that density held, the empty levels are found at four special k-points. A line's energy is its level, plus the cost in total energy of the whole hole in the same functional, plus one constant for each method, which puts crystalline ZnO's highest peak at 537.6 eV, the median of seven published spectra, which span 1.1 eV. Lines are Gaussians, 1 eV wide at half height, and there are no vibrations or excitations of a second electron. Everything is for 528 to 548 eV. The edge is where the cross-section first reaches 0.25 Mb, the mean energy is weighted by it, and a peak is a maximum that stands out by 3% of the highest. An initial-state shift is the depth of r²SCAN's 1s level with no hole, less the mean in the perfect cell. For that, the levels of the half of the atoms that lie furthest from the defect are aligned with the perfect cell's. The O is the hydroxyl's, or at a vacancy the one within 4 Å whose level the vacancy changes most, up or down. It's compared with the O at the same site of the perfect film. A film's spectrum would be the mean over all its O. The initial-state shifts aren't corrected for the charged defect's periodic images or background. In, Ga and Zn count as bonded to O within 2.65, 2.35 and 2.5 Å, and to H within 2.45, 2.2 and 2.25, and H to O within 1.3.", "film's_making": "The film is modelled by 7 cubic, periodic and stoichiometric cells of 156 atoms, with no surface and no hydrogen of their own. A learned potential cooled each from a melt, at 30 K/ps from 1,900 to 700 K, at no pressure. Most compositions were cooled more slowly, but those like this one then tend to crystallise. 1 more of this film's cells was dropped for beginning to crystallise. r²SCAN relaxed the cells to zero pressure, though a cube keeps a shear stress of about 1 GPa, and aged them: it put a vacancy (neutral, and +2) or a proton at each O, or a hydride beside each metal atom, relaxed, undid that and relaxed again, and kept any form that was over 0.04 eV lower with no O–O or metal–metal bond. A wider search can still find lower ones. A sputtered or ALD film isn't made so, and its structure may differ.", "known_errors": "At three sites in r²SCAN with a whole hole, a 3×3×3 mesh in place of the four k-points changed the cross-section by 1% on average, and moved the edge and peaks by at most 0.1 eV, though a faint peak can come or go. No larger cell was tried, and no second code has repeated a spectrum.", "lab_check": "Six measured peaks of crystalline β-Ga₂O₃, In₂O₃ and Mg(OH)₂ were compared with our nearest ones. On the scale that we had fixed beforehand, from the highest peaks of ZnO and MgO, r²SCAN's with a whole hole were 1.0 eV off on average, or 30% of the peaks' spacing, which misses our bar of 15%. That matched different peaks of MgO, so after seeing the spectra we set the scale here on ZnO alone. On it the miss is 0.5 eV (15%) with a whole hole in either functional, which is no fresh test. Half a hole does as well on the oxides, but gives no separate first peak in the hydroxide. The heights weren't checked, and we found no measured spectrum of a film like these or of a defect.", "series": "O K edges: added H atoms in amorphous Ga–Zn oxide (Ga:Zn = 1:2)", "cell": {"name": "cell 1, site 154", "atoms_with_no_defect": "Ga24 Zn48 O84", "side_Å": 12.56, "film's_density_g/cm³": 5.14}, "charge": "+1", "hydrogen_is": "a hydroxyl", "atoms_within_4_Å_of_the_defect_or_described_below,_by_their_numbers_in_this_cell,_xyz_in_Å": "H 156: 0.00 0.00 0.00; O 79: -0.45 0.76 -0.42; O 154: 0.81 -1.14 1.74; Zn 28: -1.26 1.78 1.13; Zn 26: 1.10 2.19 -0.51; Zn 61: -0.81 0.04 -2.39; O 122: 2.51 0.96 -0.81; O 92: 0.63 -1.24 -2.44; Zn 54: 2.30 -0.88 -1.44; Ga 20: -0.75 -0.76 2.72; O 81: -2.17 -1.26 1.66; O 142: -0.67 1.07 2.90; Zn 34: 1.19 -2.91 0.84; O 98: 0.26 3.07 1.10; Zn 69: -0.09 -2.88 -1.74; O 86: -2.65 -0.48 -2.28; Zn 37: -3.36 0.77 -1.03; O 141: 2.73 -2.38 -0.29; Ga 14: 2.33 -0.66 2.71; O 76: 2.63 1.17 2.26; Zn 31: 0.95 2.23 2.76; O 126: -0.70 -3.62 0.01; O 140: -2.90 2.32 0.31; Zn 68: 3.76 0.63 0.69; Ga 13: -2.08 -3.09 1.17; O 139: -0.54 1.42 -3.69", "O": "atom 79", "is": "a hydroxyl's O", "neighbours_(and_how_many_O_each_metal_has)": "Zn at 2.03 Å (4 O), Zn at 2.12 Å (4 O), Zn at 2.13 Å (4 O); H at 0.972 Å", "from_the_defect_Å": 0.97, "in_the_perfect_film": "Zn at 1.94 Å (4 O), Zn at 1.96 Å (4 O), Zn at 2.12 Å (4 O), Zn at 2.12 Å (4 O)", "moved_from_there_Å": 0.75, "initial-state_shift_in_r²SCAN_eV": 1.07, "of_which_the_change_from_the_perfect_film_eV": 1.27, "absorption_in_the_perfect_film": {"cross-section_in_Mb_at_every_0.5_eV_from_528_eV": {"r²SCAN, whole hole": "0.00 0.00 0.00 0.00 0.00 0.01 0.04 0.15 0.37 0.67 0.90 1.03 1.11 1.02 0.90 0.83 0.75 0.74 0.72 0.70 0.68 0.57 0.46 0.43 0.42 0.43 0.43 0.44 0.44 0.40 0.36 0.37 0.41 0.44 0.45 0.42 0.38 0.34 0.32 0.33 0.37", "r²SCAN, half a hole": "0.00 0.00 0.00 0.00 0.01 0.04 0.10 0.21 0.36 0.55 0.72 0.97 1.13 1.16 1.16 1.03 0.93 0.85 0.81 0.88 0.89 0.75 0.63 0.57 0.56 0.56 0.56 0.55 0.51 0.45 0.45 0.48 0.51 0.54 0.52 0.47 0.41 0.38 0.37 0.40 0.44", "LAK, whole hole": "0.00 0.00 0.00 0.00 0.00 0.02 0.06 0.19 0.43 0.72 0.94 1.07 1.10 0.95 0.82 0.76 0.72 0.71 0.67 0.67 0.65 0.51 0.43 0.41 0.41 0.42 0.42 0.43 0.42 0.39 0.35 0.36 0.40 0.43 0.44 0.41 0.37 0.33 0.32 0.33 0.37"}, "peaks_in_eV_(and_Mb)": {"r²SCAN, whole hole": "534.0 (1.11), 544.9 (0.45)", "r²SCAN, half a hole": "534.7 (1.17), 537.8 (0.91), 544.6 (0.54)", "LAK, whole hole": "533.8 (1.11), 544.9 (0.44)"}, "edge_eV": {"r²SCAN, whole hole": 531.77, "r²SCAN, half a hole": 531.65, "LAK, whole hole": 531.65}, "mean_energy_eV": {"r²SCAN, whole hole": 538.34, "r²SCAN, half a hole": 538.55, "LAK, whole hole": 538.25}}, "absorption_with_the_defect": {"cross-section_in_Mb_at_every_0.5_eV_from_528_eV": {"r²SCAN, whole hole": "0.00 0.00 0.00 0.00 0.00 0.00 0.00 0.00 0.01 0.05 0.12 0.21 0.39 0.69 1.01 1.27 1.33 1.15 1.03 1.06 1.13 1.19 1.15 0.98 0.81 0.62 0.50 0.44 0.40 0.35 0.32 0.36 0.43 0.42 0.35 0.34 0.37 0.36 0.35 0.33 0.32", "r²SCAN, half a hole": "0.00 0.00 0.00 0.00 0.00 0.00 0.00 0.00 0.01 0.04 0.09 0.18 0.29 0.43 0.59 0.79 0.89 0.90 0.93 1.02 1.24 1.43 1.44 1.45 1.28 1.02 0.83 0.71 0.62 0.51 0.47 0.54 0.55 0.47 0.44 0.46 0.46 0.43 0.42 0.39 0.35", "LAK, whole hole": "0.00 0.00 0.00 0.00 0.00 0.00 0.00 0.00 0.01 0.07 0.15 0.23 0.41 0.72 1.06 1.30 1.33 1.13 1.00 1.01 1.04 1.09 1.09 0.96 0.82 0.63 0.49 0.41 0.38 0.34 0.31 0.34 0.42 0.43 0.36 0.34 0.36 0.35 0.34 0.33 0.32"}, "peaks_in_eV_(and_Mb)": {"r²SCAN, whole hole": "535.8 (1.35), 538.6 (1.19), 544.2 (0.44)", "r²SCAN, half a hole": "539.3 (1.46), 543.8 (0.57)", "LAK, whole hole": "535.8 (1.35), 538.8 (1.11), 544.3 (0.44)"}, "edge_eV": {"r²SCAN, whole hole": 533.65, "r²SCAN, half a hole": 533.82, "LAK, whole hole": 533.59}, "mean_energy_eV": {"r²SCAN, whole hole": 539.15, "r²SCAN, half a hole": 539.94, "LAK, whole hole": 539.09}}, "change_from_the_perfect_film_eV": {"edge": {"r²SCAN, whole hole": 1.88, "r²SCAN, half a hole": 2.17, "LAK, whole hole": 1.94}, "mean energy": {"r²SCAN, whole hole": 0.81, "r²SCAN, half a hole": 1.38, "LAK, whole hole": 0.84}}, "run_times": ["r²SCAN ground state, with core levels and field gradients, in VASP, 2 runs (156 to 157 atoms): 458 to 521 s each on 16 vCPUs (AMD EPYC).", "r²SCAN single point with a core hole, and its absorption at that density, in VASP, 2 runs (156 to 157 atoms): 925 to 1,172 s each on 16 vCPUs (AMD EPYC, Intel Xeon).", "r²SCAN single point with half a core hole, and its absorption at that density, in VASP, 2 runs (156 to 157 atoms): 913 to 1,609 s each on 16 vCPUs (AMD EPYC).", "LAK single point with a core hole, and its absorption at that density, in VASP, 2 runs (156 to 157 atoms): 1,275 to 2,011 s each on 16 vCPUs (AMD EPYC).", "LAK ground state, with core levels and field gradients, in VASP, 2 runs (156 to 157 atoms): 390 to 1,001 s each on 16 vCPUs (AMD EPYC)."]}